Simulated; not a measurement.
{"formula": "GaC4N2H4I3", "space_group": "P-1", "property": "effective masses", "method": {"name": "r²SCAN+rVV10 without spin–orbit coupling or phonons, as the bare bands' conductivity masses, averaged over each edge's carriers at 300 K", "program": "The DFT code and BoltzTraP2 26.3.1", "known_error": "We have no test on crystals of molecules or on bands as narrow as its electrons', whose masses depend strongly on the functional, and whose real carriers often hop as small polarons."}, "notes": ["A carrier's mass is the harmonic mean over directions.", "The distance to the next band is the least at one k-point, among the states within 0.1 eV of the edge.", "Spin–orbit coupling on its heavy atoms can change the masses markedly.", "Values are capped at 50 mₑ. A heavier mass is only rough, and the interpolation's noise can make it far too light.", "Coordinates of k are in the reciprocal axes of the conventional cell.", "The remaining notes are on the crystal's structure and ground state.", "In a crystal of molecules, the gap in r²SCAN+rVV10 was typically 35 to 45% narrower than by G₀W₀ in our tests.", "With spin–orbit coupling a gap in r²SCAN+rVV10 is usually too narrow, so it needn't be nearer the real one than the gap without."], "structure": {"cell": {"a": 7.137, "b": 9.319, "c": 9.395, "alpha": 60.92, "beta": 79.47, "gamma": 87.8}, "sites": [["Ga", "2i", 0.1396, 0.3279, 0.3415], ["C", "2i", 0.092, 0.6634, 0.088], ["C", "2i", 0.123, 0.8328, 0.9957], ["C", "2i", 0.2984, 0.6575, 0.2521], ["C", "2i", 0.3248, 0.8275, 0.1589], ["N", "2i", 0.181, 0.5768, 0.2154], ["N", "2i", 0.2388, 0.9154, 0.0305], ["H", "2i", -0.006, 0.597, 0.0619], ["H", "2i", 0.0514, 0.9021, 0.8919], ["H", "2i", 0.3691, 0.5858, 0.356], ["H", "2i", 0.4183, 0.893, 0.1896], ["I", "2i", 0.2106, 0.7289, 0.6337], ["I", "2i", 0.2382, 0.239, 0.6155], ["I", "2i", 0.3458, 0.2466, 0.1461]], "relaxed_in": "r²SCAN+rVV10", "starting_structure": "a measured one from the Crystallography Open Database"}, "values": {"electron_mass_mₑ": 8.6, "electron_masses_by_direction_mₑ": {"at 18° from [1−1−1]": 4.8, "at 14° from [1−11]": 10, "at 29° from [110]": 26}, "electron_density_of_states_mass_mₑ": 10, "effective_density_of_conduction_states_at_300_K_per_cm3": 8.1e+20, "conduction_bottom_at": "near k = (0.26, 0.31, 0.63)", "distance_to_the_next_conduction_band_eV": 0.0, "hole_mass_mₑ": 2.4, "hole_masses_by_direction_mₑ": {"at 8° from a": 0.97, "at 18° from c": 5.5, "normal to the ac plane": "over 50"}, "hole_density_of_states_mass_mₑ": 4.6, "effective_density_of_valence_states_at_300_K_per_cm3": 2.5e+20, "valence_top_at": "zone-boundary point k = (0.5, 0, 0.5)", "distance_to_the_next_valence_band_eV": 0.01}, "ground_state": {"method": "r²SCAN+rVV10", "program": "dft", "energy_above_hull_meV_per_atom": 204, "magnetic_order": "none"}, "notes_on_the_results": {"notes": ["Holes, whose edge lies at the zone-boundary point k = (0.5, 0, 0.5): 0.97 mₑ at 8° from a, 5.50 at 18° from c and 53 normal to the ac plane, with a harmonic mean of 2.43. Their density-of-states mass, with all bands and valleys, is 4.62 mₑ. At the edge's own wavevector, the next band lies 0.03 eV lower. Among the states within 0.1 eV of the edge, that vertical distance falls to about 0.01 eV."]}, "run_times": {"this_property": ["r²SCAN+rVV10 single point with band energies, 6 runs (28 atoms, 24 k-points): from 10 s (bands at 1 k-point) to 61 s (bands at 320 k-points) on 16 vCPUs (Intel Xeon), summing to 4.2 min.", "BoltzTraP2, band interpolation and Boltzmann transport (28 atoms, 8 bands, 588 irreducible k-points): 8 s on 4 vCPUs (AMD EPYC).", "Together these used 67 vCPU-minutes."]}}